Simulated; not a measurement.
{"formula": "La3ScSe6", "space_group": "Pnnm", "property": "electric field gradients and quadrupole couplings", "method": {"name": "r²SCAN+rVV10", "program": "dft", "known_error": "In our tests on 74 crystals, 83 quadrupole couplings of various elements lay typically 10% from the measured ones, and within 25% four times in five, though small ones can be far off."}, "notes": ["The gradients are for atoms at rest. Vzz is the tensor's principal value of largest size. A coupling is the size of eQVzz/h, for the isotope's tabulated quadrupole moment Q (Stone, IAEA, INDC(NDS)-0833, 2021). A site's number counts its element's sites in the structure's order."], "caution": "Some of these results are doubtful; see the notes after them.", "structure": {"cell": {"a": 14.576, "b": 17.465, "c": 4.143}, "sites": [["La", "4g", 0.2461, 0.0992, 0], ["La", "4g", 0.3202, 0.8502, 0], ["La", "4g", 0.4501, 0.2831, 0], ["Sc", "2a", 0, 0, 0], ["Sc", "2c", 0, 0.5, 0], ["Se", "4g", 0.1027, 0.245, 0], ["Se", "4g", 0.125, 0.8949, 0], ["Se", "4g", 0.183, 0.4784, 0], ["Se", "4g", 0.1865, 0.7108, 0], ["Se", "4g", 0.4122, 0.5753, 0], ["Se", "4g", 0.4765, 0.1017, 0]], "relaxed_in": "r²SCAN+rVV10", "starting_structure": "a guess, made by putting other elements into another crystal's structure, and relaxing or resizing it with learned potentials"}, "values": {"sites": {"La1": {"Vzz_1e21_V_per_m2": -5.83, "asymmetry": 0.12, "isotope": "139La", "quadrupole_coupling_size_MHz": 29.1, "highest_NQR_line_MHz": 6.22}, "La2": {"Vzz_1e21_V_per_m2": -6.98, "asymmetry": 0.83, "isotope": "139La", "quadrupole_coupling_size_MHz": 34.8, "highest_NQR_line_MHz": 6.9}, "La3": {"Vzz_1e21_V_per_m2": 3.33, "asymmetry": 0.23, "isotope": "139La", "quadrupole_coupling_size_MHz": 16.6, "highest_NQR_line_MHz": 3.54}, "Sc1": {"Vzz_1e21_V_per_m2": -3.93, "asymmetry": 0.28, "Vzz_axis": "towards a neighbouring Se", "isotope": "45Sc", "quadrupole_coupling_size_MHz": 20.9, "highest_NQR_line_MHz": 4.44}, "Sc2": {"Vzz_1e21_V_per_m2": -1.05, "asymmetry": 0.93, "Vzz_axis": "along a (towards a neighbouring Se)", "isotope": "45Sc", "quadrupole_coupling_size_MHz": 5.6, "highest_NQR_line_MHz": 1.09}, "Se1": {"Vzz_1e21_V_per_m2": -2.8, "asymmetry": 0.46}, "Se2": {"Vzz_1e21_V_per_m2": 3.84, "asymmetry": 0.98}, "Se3": {"Vzz_1e21_V_per_m2": -4.85, "asymmetry": 0.66}, "Se4": {"Vzz_1e21_V_per_m2": -4.35, "asymmetry": 0.66}, "Se5": {"Vzz_1e21_V_per_m2": -6.77, "asymmetry": 0.62}, "Se6": {"Vzz_1e21_V_per_m2": -2.05, "asymmetry": 0.82}}}, "ground_state": {"method": "r²SCAN+rVV10", "program": "dft", "energy_above_hull_meV_per_atom": 0, "magnetic_order": "none"}, "notes_on_the_results": {"notes": ["Where the asymmetry is near 1, Vzz's sign and axis say little.", "The remaining notes are on the crystal's structure and ground state.", "At its size, the gap in r²SCAN+rVV10 is typically 20 to 40% too narrow, by our tests, and can be under half the real one."]}, "run_times": {"this_property": ["r²SCAN+rVV10 single point with electric field gradients (40 atoms, 60 k-points): 36 s on 16 vCPUs (AMD EPYC)."]}}